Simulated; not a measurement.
{"formula": "Na", "space_group": "Im-3m", "property": "sound speeds, the Debye temperature, and rough estimates of the thermal conductivity", "method": {"name": "Christoffel's equation for sound, starting from the crystal as relaxed in optB88-vdW", "program": "VASP 6.6.1", "run_in": "optB88-vdW", "by_quantity": ["Debye temperature, longitudinal speed of sound, transverse speed of sound: optB88-vdW, from the elastic constants"], "in_general": "The elastic constants, from strained cells in the ground state's own method, give the speeds and the Debye temperature. Cahill's model gives the conductivity of a glass, and Slack's formula a rough one for the crystal, with no scattering calculated and the anharmonicity guessed from Poisson's ratio. In our test on 51 measured crystals, with r²SCAN's elastic constants, Slack's was typically off by a factor of 2.6, either way. The ground state's own program gives the stresses. Our own scripts fit the elastic constants to them, and apply the published formulas."}, "structure": {"cell": {"a": 4.159}, "sites": [["Na", "2a", 0, 0, 0]], "relaxed_in": "optB88-vdW", "starting_structure": "a measured one from the Crystallography Open Database"}, "values": {"longitudinal_sound_speed_of_a_polycrystal_in_km/s": 3.31, "shear_sound_speed_of_a_polycrystal_in_km/s": 1.61, "Debye_mean_of_the_sound_speeds_in_km/s": 1.67, "highest_sound_speed_in_any_direction_in_km/s": 3.92, "lowest_sound_speed_in_any_direction_in_km/s": 0.81, "acoustic_impedance_of_a_polycrystal_in_MRayl": 3.5, "Debye_temperature_from_the_elastic_constants_in_K": 150, "least_lattice_thermal_conductivity_at_300_K_by_Cahill's_model_in_W/(m_K)": 0.33, "lattice_thermal_conductivity_at_300_K_by_Slack's_formula_in_W/(m_K)": null}, "notes_on_the_results": {"notes": ["Sound, from the elastic constants by VASP's optB88-vdW: in a polycrystal 3.31 km/s lengthwise and 1.61 in shear, from a bulk modulus of 7.9 GPa, a shear modulus of 2.8 GPa and a density of 1.06 g/cm³. Its acoustic impedance is 3.5 MRayl.", "The three waves' speeds in km/s are 2.89, 2.43 and 2.43 along a. Over all directions they range from 0.81 to 3.92.", "Debye temperature: 150 K, from a mean speed of 1.67 km/s, which is over the single crystal's directions and weights the slowest waves most.", "Cahill's model gives 0.33 W/(m K) at 300 K for the conductivity that its lattice would have as a glass, which is roughly the least that it could have.", "In optB88-vdW it is a metal, whose electrons carry and scatter heat, so Slack's estimate is left out."]}, "run_times": {"this_calculation": ["The learned potential PET-OMat, finite-difference Hessian to precondition DFT's relaxation, 2 runs (1 atom): 1 s each on 4 vCPUs (Intel Xeon).", "VASP, optB88-vdW relaxation in a fixed cell for the elastic constants, 2 runs (1 atom, 23×23×23 k-mesh, 1 step): 47 to 51 s each on 16 vCPUs.", "Together these used 26 vCPU-minutes."]}}